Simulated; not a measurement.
{"property": "adsorption energy beyond DFT", "adsorbate": "H2S", "adsorbate_name": "hydrogen sulfide", "adsorbate_formula": "H2S", "surface": "bare anatase TiO₂(101)", "series": ["Adsorption of the hydrides of Si, P, S and Cl on bare anatase TiO₂(101), changing the element", "Adsorption of the hydrides of group 16 on bare anatase TiO₂(101), changing the element", "Adsorption of H2S and the thiols, RSH, on bare anatase TiO₂(101), changing the group R", "Adsorption of H2S on bare oxides, changing the oxide", "Adsorption of H2S on bare TiO₂ and SrTiO₃, changing the form and face"], "definition": "The energy of the slab with one adsorbate, less those of the relaxed clean slab and the free adsorbate, so that a negative one means binding. It has no zero-point, thermal or spin–orbit term.", "slab": "The slab was cut from the bulk crystal, with 4 corrugated layers, of which the lowest is held. Its back is bare and relaxed. Its cell has 96 O and 48 Ti, and one adsorbate on one side, which is 0.86 per nm².", "structures": "A value beyond DFT is from single points on r²SCAN+rVV10's lattice and structures, and not at its own minimum. The structure with the adsorbate is the lowest found in which it stays whole, from poses that learned potentials proposed. Its S is bonded to 1 Ti of the surface. It donates 2 hydrogen bonds.", "methods": {"RPA": "Exact exchange and the RPA's correlation on PBEsol's orbitals, with PAW, cutoffs of 570 eV for the orbitals and 200 eV for the response, and the DFT code's own corrections for that cutoff and for the mesh. It takes the whole slab, without spin, in a cell 26 Å high, with the Γ point, and the free adsorbate in a box. rSE adds renormalised single excitations.", "the functionals": "Plane-wave PAW DFT, with a dipole correction and Gaussian smearing of 0.01 eV, extrapolated to none. r²SCAN+rVV10 relaxed the slabs at a cutoff of 570 eV with the Γ point. rev-vdW-DF2, RPBE-D3, HSE06-D3 and ωB97M-V are self-consistent single points on those structures, at 510 eV (570 for ωB97M-V). D3 is the dftd3 library's, with zero damping for RPBE and Becke–Johnson damping for HSE06. The free adsorbate is in a box, at Γ. The DFT code's cutoffs are the middle of a smooth edge, and its single points have its search for lower electronic states. The slab's runs have no spin, and that with the adsorbate was tested for a magnetic state."}, "known_errors": {"beyond DFT": "Against 13 measured energies of small molecules on bare TiO₂, RPA+rSE erred by 0.23 eV (29%) on average, nearly all by binding too strongly, which missed our marks; RPA erred by 0.06 eV (8%) on average, which met our marks; r²SCAN+rVV10 erred by 0.14 eV (18%) in the same cases. rSE can overshoot in bonds to a metal with an empty d shell. In 76 adsorptions on covalent faces, mostly weak ones (with a median of 0.4 eV), correcting a cluster to CCSD(T) moved RPA+rSE by 0.03 eV (6%) on average, and the RPA alone lay 0.09 eV (17%) from the result. In tests of convergence alone, a finer mesh or a higher response cutoff moved the RPA by 0.01 eV (1%) on average.", "the functionals": "Against 25 measured energies of small molecules on bare MgO, TiO₂ and ZnO, r²SCAN+rVV10 passed our check. It missed them by 0.12 eV on average (20% of their mean), always binding too strongly, and changes between like cases by 0.08 eV (23%). The other methods' errors in the energies were 9% in rev-vdW-DF2, 17% in RPBE-D3, 24% in HSE06-D3 and 19% in ωB97M-V. None of those adsorbates had S, so this case counts as unchecked. In 76 adsorptions of molecules on silicon and, less often, its oxide and nitride, mostly weak ones, the mean differences from our values corrected to CCSD(T) were 8% (0.05 eV) for r²SCAN+rVV10, 10% for rev-vdW-DF2, 12% for ωB97M-V, 15% for RPBE-D3 and 17% for HSE06-D3. In 70 random cases, two searches that were at least as thorough as this one differed by over 0.05 eV in five (by up to 1.2 eV, or about 50%), and in a sixth only one of them found a minimum with the molecule whole. So a lower structure is missed in a few per cent or more. In 25 cases, 1.3 to 2 times the area moved the energy by 0.02 eV on average (1%), and 0.19 at most. In 27 cases on nine crystalline faces, a slab half as thick again moved it by 0.01 eV on average (1%) and 0.08 at most, but on rutile TiO₂(110) the thickness moved it by up to 0.3 eV (12%)."}, "adsorption_energy_eV": {"RPA+rSE": -0.89, "RPA": -0.62, "r²SCAN+rVV10": -0.75, "rev-vdW-DF2": -0.66, "RPBE-D3": -0.64, "HSE06-D3": -0.8, "ωB97M-V": -0.71}, "agreement": "All the methods agree on the sign.", "parts_of_RPA+rSE_eV": {"without_correlation": 0.06, "RPA_correlation": -0.68, "single_excitations": -0.27}, "structure": {"about": "In Å, from the slab's nearest atom, with z along the outward normal.", "cell_ang": [[11.325, 0.0, 0.0], [0.0, 10.247, 0.0], [0.0, 0.0, 30.0]], "adsorbate": ["S 1.88 2.30 1.80", "H 0.92 1.39 1.51", "H 2.85 1.41 1.51"], "nearest_atoms_of_the_slab": ["O 0.00 0.00 0.00", "O 3.74 0.00 0.00", "Ti 1.87 3.48 -0.73", "O 3.78 2.99 -0.65", "O -0.04 2.99 -0.65", "Ti 3.76 1.17 -1.44", "O 1.87 1.56 -1.44", "Ti -0.02 1.17 -1.44", "O 1.87 5.12 0.07", "Ti -0.01 -1.62 -0.86"]}, "run_times": ["the RPA on PBEsol's orbitals, in the DFT code, 2 runs (3 to 147 atoms): 19 to 72 s each on one H200.", "the RPA on PBEsol's orbitals, in the DFT code (144 atoms): 75 s on one H100."]}